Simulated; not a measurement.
{"formula": "Y6WO12", "space_group": "R-3", "property": "point defect", "of": {"defect": "Cr on W's site"}, "method": {"name": "r²SCAN supercell at one k-point, searched from several starting structures in PBEsol, relaxed in VASP, given its energies by single points in our DFT code, corrected for its size, and set against HSE06's band edges", "program": "VASP 6.6.1 for the supercells' structures, with our DFT code for their energies, our DFT code for the band edges and the permittivity, and pydefect 0.10.1 for the correction", "known_error": "Twenty-nine levels of Ti to Cu, nearly all in tetrahedral semiconductors, were 0.2 eV from measured ones on average, but both in gaps of over 3.5 eV were 0.8 too high; formation energies were 0.5 eV off for Schottky and Frenkel pairs, nearly all in halides, and a like calculation of neutral oxygen vacancies was 0.8 eV off. All those tests but the oxygen vacancies' had VASP's energies for the supercells, and not our DFT code's. The cells weren't relaxed again in our DFT code, which would usually change the energies only slightly. A capture's relaxation and emission peak are more sensitive to that."}, "notes": ["Charges from +4 to −4 were calculated, in a supercell of 76 atoms whose images lie 9.8 Å apart. There, at one mean-value k-point, away from Γ, VASP relaxed 48 defect structures with PBEsol, and then, with r²SCAN, the best at each charge that the defect held. A relaxation stops, often at its first step in the second functional, once it is predicted to gain under 4 meV more in the first or 8 meV in the second, and that gain is counted. One that runs out of steps may have up to 50 meV left. The size correction (after Kumagai and Oba) uses a static permittivity of 17 to 25 by axis.", "The remaining notes are on the crystal's structure and ground state.", "In a wide-gap oxide of Ti, V, Nb, Ta, Mo or W, the gap in r²SCAN is typically 0 to 15% below the measured edge of absorption, by our tests."], "caution": "Some of these results are doubtful; see the notes after them.", "structure": {"cell": {"a": 9.762, "c": 9.324}, "sites": [["Y", "18f", 0.0419, 0.2545, 0.6439], ["W", "3a", 0, 0, 0], ["O", "18f", 0.0318, 0.2234, 0.4002], ["O", "18f", 0.0374, 0.1824, 0.8878]], "relaxed_in": "r²SCAN", "starting_structure": "a measured one from the Crystallography Open Database"}, "values": {"host_band_gap_eV": 4.53, "stable_charges": [3, 2, 0, -1, -2, -3], "further_charges_may_be_stable": true, "transition_levels": [{"charges": "+3/+2", "above_valence_band_eV": 0.64, "below_conduction_band_eV": 3.89}, {"charges": "+2/0", "above_valence_band_eV": 1.22, "below_conduction_band_eV": 3.32}, {"charges": "0/-1", "above_valence_band_eV": 1.63, "below_conduction_band_eV": 2.9}, {"charges": "-1/-2", "above_valence_band_eV": 2.09, "below_conduction_band_eV": 2.44}, {"charges": "-2/-3", "above_valence_band_eV": 2.82, "below_conduction_band_eV": 1.71}], "formation_energy_with_fermi_level_at_valence_band_top_eV": {"+3": null, "+2": null, "+1": 0.93, "0": 2.06, "-1": 3.69, "-2": 5.79, "-3": 8.61}, "formation_energy_with_fermi_level_in_mid_gap_eV": 1.25, "growth_for_these_energies": {"favours_the_defect": "most", "chemical_potentials_from_elements_at_0_K_eV": {"Cr": -4.73, "W": -7.54}, "in_equilibrium_with": ["O₂ gas at 1000 K and 1 bar", "solid Y₂O₃ from the Materials Project", "solid YCrO₃ from the Materials Project"]}, "unpaired_electrons": {"+3": null, "+2": null, "0": 0, "-1": 1, "-2": 2, "-3": 3}, "capture_of_a_carrier": {"charge_before": -1, "captures": "electron", "zero_phonon_line_eV": 2.44, "relaxation_energy_eV": null, "mean_phonon_energy_meV": null, "huang_rhys_factor": null, "classical_barrier_to_nonradiative_capture_eV": null, "emission_peak_if_radiative_eV": null, "emission_width_at_300_K_eV": null}}, "ground_state": {"method": "r²SCAN", "program": "our DFT code", "energy_above_hull_meV_per_atom": 0, "magnetic_order": "none"}, "notes_on_the_results": {"notes": ["Aligned by the mean electrostatic potential, HSE06's valence-band top lies 0.75 eV below r²SCAN's, and its conduction-band bottom 0.39 eV above r²SCAN's, whose gap is 3.39 eV with the supercell's settings. These values leave out spin–orbit coupling, which narrows the ground state's gap by 0.09 eV. Unless it is said below, a deep level stays put while those edges move, so its depth changes by that edge's shift.", "The formation energies and levels are from single points in our DFT code with r²SCAN, at the same k-point, on the structures that VASP relaxed: the perfect cell's and the defect's at charges of +3, +2, +1, 0, −1, −2 and −3. The elements' energies are our DFT code's too, as the chemical potentials are. The structures, the spins, the orbitals that decide which states count and the relaxation that follows a capture are VASP's. So are r²SCAN's own gap and band edges above, and the energy by which the perfect crystal traps a carrier, which therefore compares only roughly with the energies here.", "The level (+2/0) takes more than one electron at once, but there the charge +1 lies 0.08 eV higher, so near that a negative U isn't shown.", "At a charge of 0, it has 6 O at 1.85 to 1.92 Å, where W had 6 O at 1.94 Å. At a charge of −1, with one unpaired electron and 87% of the atoms' spin on one Cr, it has 6 O at 1.87 to 1.97 Å, where W had 6 O at 1.94 Å. At a charge of +2, it has 6 O at 1.68 to 2.12 Å, where W had 6 O at 1.94 Å, and lies 0.4 Å off the site, and one O atom has moved 0.7 Å off its site. At a charge of −2, with two unpaired electrons and 91% of the atoms' spin on one Cr, it has 6 O at 1.94 to 2.02 Å, where W had 6 O at 1.94 Å. At a charge of −3, with three unpaired electrons and 98% of the atoms' spin on one Cr, it has 6 O at 2.06 Å, where W had 6 O at 1.94 Å.", "At a charge of −1 the defect can capture an electron from the conduction-band bottom, which frees 2.44 eV. The energy that the atoms then give to phonons is too sensitive to the small forces that were left on the initial structure, so it isn't given, and nor is what follows from it. Any error in HSE06's gap passes into these energies. Transitions within Cr's own d or f shells weren't calculated. The electron is taken from its band's edge, though by this method it first traps itself in this crystal, by 0.87 eV, which would lower the zero-phonon line by as much.", "At a charge of −2 and −4 at least one starting structure didn't settle, or rearranged the whole cell, and is left out. Where Cr has a partly filled d or f shell, its levels are less sure, since r²SCAN misplaces such a shell.", "O₂ is taken as no richer than at 1000 K and 1 bar, and all else is at 0 K. With the Fermi level near enough to the valence-band top, or less than 1.66 eV below the conduction-band bottom, its energy is below zero, so it would form until it had pushed the Fermi level back.", "The level (+3/+2) lies inside r²SCAN's own valence band, and would leave the gap if it moved with that edge to HSE06's. By this method, but for the move of the valence-band top to HSE06's, the last hole at a charge of +3 and +2 is bound hardly more deeply, if at all, than one that traps itself in the perfect crystal, which gains 0.74 eV with its self-interaction avoided. So it may belong or pass to the host, and those charges may not be stable. Its structure at a charge of +3 isn't described here, and may differ by bonds that are broken or made. An electron that might trap itself beside it wasn't sought. This Cr has no valence electron left to give once the defect's charge is 0, so at +2 the further holes are on the host's atoms, some of which may have formed a new bond. Only the nearest neighbours are listed, so longer bonds may be left out. In such a compound of W, HSE06's gap may be too wide as well as too narrow, and the levels' depths err with it. The edges' error also passes into the formation energies of charged states, and of those with a shallow or localised carrier.", "With two or more holes, this defect may have a lower structure than the search found, since the atoms around it can then bond or move in more ways than were tried. So the values that this is likeliest to change aren't given, and the others are for the structures that were found."]}, "run_times": {"this_property": ["Our DFT code, r²SCAN single point, 9 runs: from 8 s (19 atoms, 54 k-points) to 4.2 min (76 atoms, 1 k-point, spin-polarised, charged cell) on 4 vCPUs (Intel Xeon), summing to 15 min.", "Our DFT code, HSE06 single point with band energies (19 atoms, 3×3×3 k-mesh, bands at 4 k-points): 59 s on 16 vCPUs (AMD EPYC).", "Our DFT code, r²SCAN single point with band energies (19 atoms, 100 k-points, bands at 4 k-points): 12 s on 4 vCPUs (AMD EPYC).", "Our DFT code, r²SCAN DFPT Γ-point phonons, permittivity and Born charges with their ground state (19 atoms, 54 k-points, further k-points of its own for the field's response): 30 s on 16 vCPUs (AMD EPYC).", "pydefect, finite-size charge corrections, 44 runs: 1 to 3 s each on 4 vCPUs, summing to 98 s.", "Its runs, timed or not, include those on the perfect crystal, and any on an element, but not those behind its hull of competing phases."]}}